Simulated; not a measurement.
{"formula": "AgPdSbS3", "space_group": "P2_12_12_1", "property": "electric field gradients and quadrupole couplings", "method": {"name": "r²SCAN", "program": "dft", "known_error": "In our tests on 74 crystals, 83 quadrupole couplings of various elements lay typically 10% from the measured ones, and within 25% four times in five, though small ones can be far off."}, "notes": ["The gradients are for atoms at rest. Vzz is the tensor's principal value of largest size. A coupling is the size of eQVzz/h, for the isotope's tabulated quadrupole moment Q (Stone, IAEA, INDC(NDS)-0833, 2021). A site's number counts its element's sites in the structure's order.", "Spin–orbit coupling is left out, which can move the gradients at and beside Sb. In our tests it moved some heavy elements' by next to nothing, and Bi's in Bi₂Se₃ by over half.", "The remaining notes are on the crystal's structure and ground state.", "r²SCAN puts Cu's and Ag's filled d levels too high, so such a compound's gap is typically 0.6 to 1.1 eV too narrow, and can close."], "caution": "Some of these results are doubtful; see the notes after them.", "values": {"sites": {"Ag": {"Vzz_1e21_V_per_m2": -4.56, "asymmetry": 0.88}, "Pd": {"Vzz_1e21_V_per_m2": null}, "Sb": {"Vzz_1e21_V_per_m2": -28.0, "asymmetry": 0.45, "Vzz_axis": "at 50° to its shortest bond (to S)", "isotope": "121Sb", "quadrupole_coupling_size_MHz": 368, "highest_NQR_line_MHz": 107}, "S1": {"Vzz_1e21_V_per_m2": -8.59, "asymmetry": 0.65, "isotope": "33S", "quadrupole_coupling_size_MHz": 14.4, "highest_NQR_line_MHz": 7.7}, "S2": {"Vzz_1e21_V_per_m2": -3.74, "asymmetry": 0.36, "isotope": "33S", "quadrupole_coupling_size_MHz": 6.27, "highest_NQR_line_MHz": 3.2}, "S3": {"Vzz_1e21_V_per_m2": -9.62, "asymmetry": 0.64, "isotope": "33S", "quadrupole_coupling_size_MHz": 16.1, "highest_NQR_line_MHz": 8.6}}}, "structure": {"cell": {"a": 5.097, "b": 7.929, "c": 13.445}, "sites": [["Ag", "4a", 0.047, 0.1268, 0.4349], ["Pd", "4a", 0.014, 0.6169, 0.7475], ["Sb", "4a", -0.0059, 0.1443, 0.127], ["S", "4a", 0.17, 0.1322, 0.9136], ["S", "4a", 0.2252, 0.3624, 0.7121], ["S", "4a", 0.2077, 0.6024, 0.9054]], "relaxed_in": "r²SCAN", "starting_structure": "a calculated one from the Open Quantum Materials Database"}, "ground_state": {"method": "r²SCAN", "program": "dft", "energy_above_hull_meV_per_atom": 1, "magnetic_order": "none"}, "notes_on_the_results": {"notes": ["In 10²¹ V/m², Vzz comes out as −3.63 (asymmetry 0.90) at Pd. That isn't given as a value, since it's what is left of large parts that cancel, on which our codes have disagreed.", "By Löwdin's projections, Sb's p orbital along the axis of Vzz holds 0.99 electrons, and the two across it 0.72 each on average. These counts move charge from anions to cations, so they compare only between sites with like neighbours, and to about 0.03 electron. In our tests such counts followed large changes of a gradient, but not always those of about 10%.", "Where the asymmetry is near 1, Vzz's sign and axis say little."]}, "run_times": {"this_property": ["r²SCAN single point with electric field gradients (24 atoms, 80 k-points): 19 s on 16 vCPUs (AMD EPYC).", "r²SCAN single point (24 atoms, 80 k-points): 34 s on 16 vCPUs (AMD EPYC).", "Together these used 14 vCPU-minutes."]}}